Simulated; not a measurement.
{"material": "LaRh3Si2", "space_group": "Imma (74)", "method": "Plane-wave PAW DFT in our DFT code, on a perfect, fully ordered crystal, which may really be disordered, or stable only at another pressure or temperature. The main method, r²SCAN, relaxed it at 0 K within its space group, and searched its primitive cell for a lower electronic or magnetic state. Its Fermi surface is in r²SCAN, PBEsol, LAK (the meta-GGA of Lebeda, Aschebrock and Kümmel), HSE06 and r²SCAN with spin–orbit coupling, all from that structure and any moments, with no further search. Spin–orbit coupling is left out unless it's named. The interpolated bands were cut into sheets at a row of energies, for a thermal mean at 295 K, and Chambers's formula was summed over the electrons' semiclassical orbits on them, without magnetic breakdown. Except in any section on phonons, the scattering isn't calculated. Every state is assumed to have either the same mean free path λ or the same relaxation time, whose size then cancels from the weak-field Hall coefficient.", "definitions": "The Hall tensor R is that of E = (R B) × J, and is negative for electrons. Its mean is a third of its trace. The Hall density is 1/|eR|, from that mean, and counts the carriers only for a single round pocket. ρλ is the resistivity times an equal path, and its mean is that of the mean conductivity. The Hall mobility is the size of the mean R over the mean resistivity, so in an anisotropic metal it mixes directions. It's left out where the anisotropy is extreme, or puts it above the mobility for every choice of axes. The ballistic conductance is per area of the named plane. x lies along a, y in the plane of a and b, and z at right angles to both.", "tests": "Our tests, as shares of a Hall tensor's largest component (or of 0.5e-10 m³/C, if that is more), for assumed scattering: in the main method, finer meshes and sheets moved about 4,000 metals' tensors at 0 K by a median 0.3%, about one in 100 by over 10%, and the worst by 56%. Our own sum over the triangles stands in for the orbits where the usual sheets failed, where ρλ differs over tenfold between directions, or where the tensors at 0 and 295 K lie very far apart. In PBEsol, VASP with BoltzTraP2 repeated 131 cells of up to 8 atoms within a median 2.5% for equal paths and 5% for equal times, though a tenth were over about 20% off, and the worst 73%. The finer settings moved the mean transverse magnetoresistance at 100 T nm by a median 0.3% of itself and up to 20%, where it's over 0.001%. HSE06's k-mesh is twice as coarse as the others', and neither it nor the phonons' meshes were tested.", "lab_check": "Our Hall coefficients missed their lab check, which was fixed beforehand for equal paths. In 15 nonmagnetic compounds at room temperature, two of them silicides and none an aluminide, the main method's differed from the measured ones by a median 59%, with one sign wrong, and 5 of 14 elements' signs were wrong too. For equal times the compounds' differed by 57%, with no sign wrong. With the phonons' own scattering they differed by 39%, with no sign wrong, in the 14 that gave a value. Most of the measurements are of films or were read off figures, and three doubtful ones were left out. Other studies of three of our worst misses, which we looked for only afterwards, differ from those used by up to tenfold and lie nearer to ours, so these figures may overstate our errors up to twofold.", "doubts": ["Some of these results are doubtful; see the notes after them."], "with_the_phonons'_scattering": "Its phonons weren't calculated, so its stability is unchecked too.", "Hall_coefficient_at_295_K_for_assumed_scattering_1e-10_m3_C": {"r²SCAN": {"equal_mean_free_paths": {"field along a": 7.7, "field along b": 28.1, "field along c": 27.0, "mean": 20.9}, "equal_relaxation_times": {"field along a": 7.1, "field along b": 23.4, "field along c": 23.3, "mean": 17.9}}, "PBEsol": {"equal_mean_free_paths": {"field along a": 7.95, "field along b": 27.8, "field along c": 25.1, "mean": 20.3}, "equal_relaxation_times": {"field along a": 8.27, "field along b": 22.6, "field along c": 22.1, "mean": 17.7}}, "LAK": {"equal_mean_free_paths": {"field along a": 6.66, "field along b": 28.8, "field along c": 29.0, "mean": 21.5}, "equal_relaxation_times": {"field along a": 5.34, "field along b": 24.4, "field along c": 24.7, "mean": 18.2}}, "HSE06": {"equal_mean_free_paths": {"field along a": 8.36, "field along b": 29.3, "field along c": 29.5, "mean": 22.4}, "equal_relaxation_times": {"field along a": 6.86, "field along b": 25.2, "field along c": 25.9, "mean": 19.3}}, "r²SCAN with spin–orbit coupling": {"equal_mean_free_paths": {"field along a": 7.53, "field along b": 27.9, "field along c": 27.0, "mean": 20.8}, "equal_relaxation_times": {"field along a": 6.59, "field along b": 23.5, "field along c": 23.4, "mean": 17.8}}}, "its_mean_for_equal_paths": {"sign": "All 5 methods with a value have it positive, though they share that assumption.", "range_across_methods_1e-10_m3_C": 2.1, "as_percent_of_their_mean_size": 9.9}, "from_that_mean": {"r²SCAN": {"sign": "as of holes", "Hall_density_1e22_per_cm3": 0.298, "Hall_density_per_atom": 0.0489, "Hall_mobility_for_each_nm_of_path_cm2_V_s": 5.29}, "PBEsol": {"sign": "as of holes", "Hall_density_1e22_per_cm3": 0.308, "Hall_density_per_atom": 0.0505, "Hall_mobility_for_each_nm_of_path_cm2_V_s": 5.21}, "LAK": {"sign": "as of holes", "Hall_density_1e22_per_cm3": 0.29, "Hall_density_per_atom": 0.0477, "Hall_mobility_for_each_nm_of_path_cm2_V_s": 5.28}, "HSE06": {"sign": "as of holes", "Hall_density_1e22_per_cm3": 0.278, "Hall_density_per_atom": 0.0457, "Hall_mobility_for_each_nm_of_path_cm2_V_s": 5.37}, "r²SCAN with spin–orbit coupling": {"sign": "as of holes", "Hall_density_1e22_per_cm3": 0.3, "Hall_density_per_atom": 0.0492, "Hall_mobility_for_each_nm_of_path_cm2_V_s": 5.26}}, "by_band_in_r²SCAN_for_equal_paths": {"about": "The bands near the Fermi level, upwards in energy, but for those with next to no part. Two that a screw axis sticks together on a face of the zone count as one.", "bands": [{"percent_of_the_conductivity": 0.0, "part_of_the_mean_Hall_coefficient_1e-10_m3_C": 0.043}, {"percent_of_the_conductivity": 68.5, "part_of_the_mean_Hall_coefficient_1e-10_m3_C": 29.1}, {"percent_of_the_conductivity": 31.4, "part_of_the_mean_Hall_coefficient_1e-10_m3_C": -8.22}, {"percent_of_the_conductivity": 0.0, "part_of_the_mean_Hall_coefficient_1e-10_m3_C": -0.008}]}, "magnetoresistance": {"about": "The rise of the resistivity in a field, in % and to no finer than 0.001, for equal paths. It depends only on the field times the path. A mean is over fields and currents along x, y and z. These values have no lab check.", "transverse_mean": {"r²SCAN": {"100 T nm": 1.7, "1000 T nm": 71.0}, "PBEsol": {"100 T nm": 1.7, "1000 T nm": 71.0}, "LAK": {"100 T nm": 1.6, "1000 T nm": 70.0}, "HSE06": {"100 T nm": 1.6, "1000 T nm": 72.0}, "r²SCAN with spin–orbit coupling": {"100 T nm": 1.6, "1000 T nm": 70.0}}, "longitudinal_mean": {"r²SCAN": {"100 T nm": 0.53, "1000 T nm": 11.0}, "PBEsol": {"100 T nm": 0.55, "1000 T nm": 11.0}, "LAK": {"100 T nm": 0.52, "1000 T nm": 11.0}, "HSE06": {"100 T nm": 0.5, "1000 T nm": 11.0}, "r²SCAN with spin–orbit coupling": {"100 T nm": 0.51, "1000 T nm": 11.0}}, "in_r²SCAN_at_100_T_nm": {"field along x": {"current along x": 0.26, "current along y": 1.3, "current along z": 1.3}, "field along y": {"current along x": 2.1, "current along y": 0.51, "current along z": 1.2}, "field along z": {"current along x": 2.6, "current along y": 1.4, "current along z": 0.81}}}, "Fermi_surface": {"r²SCAN": {"rho_lambda_1e-16_ohm_m2": {"along a": 27.3, "along b": 44.6, "along c": 59.9, "mean": 39.6}, "mean_speed_1e5_m_s": 5.64, "ballistic_conductance_1e15_S_m2": {"(001)": 0.138, "(100)": 0.227, "(010)": 0.169, "(110)": 0.221, "(101)": 0.19, "(011)": 0.15, "(111)": 0.192}}, "PBEsol": {"rho_lambda_1e-16_ohm_m2": {"along a": 26.8, "along b": 44.1, "along c": 58.7, "mean": 39.0}, "mean_speed_1e5_m_s": 5.31, "ballistic_conductance_1e15_S_m2": {"(001)": 0.141, "(100)": 0.231, "(010)": 0.17, "(110)": 0.225, "(101)": 0.193, "(011)": 0.153, "(111)": 0.195}}, "LAK": {"rho_lambda_1e-16_ohm_m2": {"along a": 27.7, "along b": 46.3, "along c": 62.1, "mean": 40.7}, "mean_speed_1e5_m_s": 5.7, "ballistic_conductance_1e15_S_m2": {"(001)": 0.133, "(100)": 0.223, "(010)": 0.164, "(110)": 0.215, "(101)": 0.186, "(011)": 0.145, "(111)": 0.187}}, "HSE06": {"rho_lambda_1e-16_ohm_m2": {"along a": 28.9, "along b": 47.1, "along c": 62.3, "mean": 41.7}, "mean_speed_1e5_m_s": 6.69, "ballistic_conductance_1e15_S_m2": {"(001)": 0.132, "(100)": 0.215, "(010)": 0.161, "(110)": 0.209, "(101)": 0.181, "(011)": 0.143, "(111)": 0.182}}, "r²SCAN with spin–orbit coupling": {"rho_lambda_1e-16_ohm_m2": {"along a": 27.3, "along b": 44.9, "along c": 59.6, "mean": 39.6}, "mean_speed_1e5_m_s": 5.58, "ballistic_conductance_1e15_S_m2": {"(001)": 0.139, "(100)": 0.227, "(010)": 0.168, "(110)": 0.221, "(101)": 0.19, "(011)": 0.151, "(111)": 0.192}}}, "at_0_K": {"Hall_coefficient_1e-10_m3_C": {"r²SCAN": {"equal_mean_free_paths": {"field along a": 8.42, "field along b": 29.1, "field along c": 27.5, "mean": 21.6}, "equal_relaxation_times": {"field along a": 7.52, "field along b": 24.0, "field along c": 23.5, "mean": 18.3}}, "LAK": {"equal_mean_free_paths": {"field along a": 8.17, "field along b": 29.3, "field along c": 29.5, "mean": 22.3}, "equal_relaxation_times": {"field along a": 5.76, "field along b": 24.9, "field along c": 25.0, "mean": 18.6}}, "HSE06": {"equal_mean_free_paths": {"field along a": 8.87, "field along b": 29.7, "field along c": 29.8, "mean": 22.8}, "equal_relaxation_times": {"field along a": 7.22, "field along b": 25.6, "field along c": 26.1, "mean": 19.6}}}, "largest_change_of_a_component_with_finer_meshes_and_sheets_in_r²SCAN": {"equal_mean_free_paths": {"1e-10_m3_C": 0.069, "percent_of_the_largest_component": 0.2}, "equal_relaxation_times": {"1e-10_m3_C": 0.043, "percent_of_the_largest_component": 0.2}}}, "copper_calculated_likewise": {"Hall_coefficient_at_295_K_1e-10_m3_C": {"with_the_phonons'_scattering": {"r²SCAN": -0.399, "PBEsol": -0.389, "RPBE": -0.477}, "equal_mean_free_paths": {"r²SCAN": -0.357, "PBEsol": -0.358, "LAK": -0.35, "HSE06": -0.375}, "equal_relaxation_times": {"r²SCAN": -0.452, "PBEsol": -0.453, "LAK": -0.444, "HSE06": -0.472}}, "transverse_magnetoresistance_at_100_T_nm_percent": {"r²SCAN": 0.027, "PBEsol": 0.027, "LAK": 0.027, "HSE06": 0.028}}, "structure_in_r²SCAN": {"conventional_cell": {"lengths_A": [7.1427, 9.8043, 5.6292], "angles_deg": [90.0, 90.0, 90.0]}, "primitive_vectors_A": [[-3.5714, 4.9021, 2.8146], [3.5714, -4.9021, 2.8146], [3.5714, 4.9021, -2.8146]], "fractional_sites": [["La", 0.9596, 0.7096, 0.25], ["La", 0.0404, 0.2904, 0.75], ["Rh", 0.5, 0.5, 0.5], ["Rh", 0.5, 0.0, 0.0], ["Rh", 0.0, 0.2838, 0.2838], ["Rh", 0.5, 0.7162, 0.2162], ["Rh", 0.0, 0.7162, 0.7162], ["Rh", 0.5, 0.2838, 0.7838], ["Si", 0.2753, 0.1976, 0.0777], ["Si", 0.6199, 0.1976, 0.4223], ["Si", 0.3801, 0.8024, 0.5777], ["Si", 0.7247, 0.8024, 0.9223]]}, "notes_on_the_results": {"doubts": ["In r²SCAN its ρλ differs 2.2-fold between directions, so a polycrystal's Hall coefficient can lie far from this mean."]}, "run_times": ["r²SCAN relaxation of the crystal, with a search for lower electronic states, in our DFT code (12 atoms): 1,033 s on 32 vCPUs (Intel Xeon).", "r²SCAN Fermi sheets at 295 K, with their orbits in a magnetic field, in our DFT code (12 atoms): 674 s on 16 vCPUs (Intel Xeon).", "r²SCAN Fermi sheets at 0 K, with their orbits in a magnetic field, in our DFT code, 2 runs (12 atoms): 91 to 557 s each on 16 vCPUs (Intel Xeon).", "PBEsol Fermi sheets at 295 K, with their orbits in a magnetic field, in our DFT code (12 atoms): 257 s on 16 vCPUs (Intel Xeon).", "LAK Fermi sheets at 295 K, with their orbits in a magnetic field, in our DFT code (12 atoms): 233 s on 16 vCPUs (Intel Xeon).", "LAK Fermi sheets at 0 K, with their orbits in a magnetic field, in our DFT code (12 atoms): 85 s on 16 vCPUs (Intel Xeon).", "HSE06 Fermi sheets at 295 K, with their orbits in a magnetic field, in our DFT code (12 atoms): 304 s on 16 vCPUs (AMD EPYC).", "HSE06 Fermi sheets at 0 K, with their orbits in a magnetic field, in our DFT code (12 atoms): 226 s on 16 vCPUs (AMD EPYC).", "r²SCAN with spin–orbit coupling Fermi sheets at 295 K, with their orbits in a magnetic field, in our DFT code (12 atoms): 627 s on 16 vCPUs (Intel Xeon)."]}